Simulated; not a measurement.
{"formula": "Sr2ScGaS5", "space_group": "Cmc2_1", "property": "point defect", "of": {"defect": "Li on Sr's site", "site": ["Sr", "4a", 0, 0.1177, 0]}, "method": {"name": "DD-RSH-CAM supercell at one k-point, with the atoms held where r²SCAN left them after a search in PBEsol, and corrected for its size", "program": "VASP 6.6.1, with our DFT code for the band gap and the permittivities, and pydefect 0.10.1 for the correction", "known_error": "Four deep acceptors' levels were 0.4 to 1.2 eV deeper than measured."}, "notes": ["Charges from +1 to −1 were calculated, in a supercell of 54 atoms whose images lie 10.5 Å apart. There, at one mean-value k-point, away from Γ, VASP relaxed eleven defect structures with PBEsol, and then, with r²SCAN, the best at each charge that the defect held. A relaxation stops, often at its first step in the second functional, once it is predicted to gain under 4 meV more in the first or 8 meV in the second, and that gain is counted. One that runs out of steps may have up to 50 meV left. The size correction (after Kumagai and Oba) uses a static permittivity of 12.9 to 14.4 by axis. Of two sites it is on the one that is lowest at a charge of −1, by 0.09 eV in PBEsol. Its other charges were started only there, and on another site its levels may differ.", "VASP then ran DD-RSH-CAM on four of the defect's structures and on the perfect cell, with the atoms held. Those are the states that were stable in r²SCAN or might become so, and the hybrid hasn't tested any other charge. The valence-band top is the perfect cell's highest level, moved by r²SCAN's step from its k-point to the true top, and the gap of 3.6 eV is DD-RSH-CAM's by our DFT code. DD-RSH-CAM's share of exact exchange falls from 100% at short range to 19% at long range, which is the inverse of the crystal's electronic permittivity, and is half way between at 0.4 Å.", "This Li has no valence electron left to give once the defect's charge is −1, so at +1 the further holes are on the host's atoms. Only the nearest neighbours are listed, so longer bonds may be left out.", "The remaining notes are on the crystal's structure and ground state.", "The gap in r²SCAN is typically 20 to 30% too narrow, by our tests."], "structure": {"cell": {"a": 3.861, "b": 17.436, "c": 12.265}, "sites": [["Sr", "4a", 0, 0.1177, 0], ["Sr", "4a", 0, 0.1299, 0.3634], ["Sc", "4a", 0, 0.2101, 0.6566], ["Ga", "4a", 0, 0.4404, 0.2476], ["S", "4a", 0, 0.0502, 0.6421], ["S", "4a", 0, 0.2919, 0.0191], ["S", "4a", 0, 0.3131, 0.3046], ["S", "4a", 0, 0.3509, 0.678], ["S", "4a", 0, 0.4989, 0.9062]], "relaxed_in": "r²SCAN", "starting_structure": "a calculated one from the Alexandria database"}, "values": {"host_band_gap_eV": 3.56, "stable_charges": [1, -1], "transition_levels": [{"charges": "+1/-1", "above_valence_band_eV": 1.1, "below_conduction_band_eV": 2.46}]}, "ground_state": {"method": "r²SCAN", "program": "our DFT code", "energy_above_hull_meV_per_atom": 13, "magnetic_order": "none"}, "notes_on_the_results": {"notes": ["As the Fermi level rises through the gap, the defect's charge goes from +1 to −1. (+1/−1) lies 1.10 eV above the valence-band top and 2.46 eV below the conduction-band bottom. It takes more than one electron at once (negative U), and there the charge 0 lies 0.38 eV higher.", "Counting from the valence-band top, the study from r²SCAN's energies, in HSE06's gap of 2.9 eV, has (+1/−1) at 0.68 eV. That puts (+1/−1) 2.25 eV below HSE06's conduction-band bottom.", "At a charge of −1, it has 3 S at 2.41 to 2.48 Å, where Sr had 8 S at 2.97 to 3.41 Å (of which 5 S are now 3.70 to 3.81 Å away), and lies 0.9 Å off the site. At a charge of +1, it has 5 S at 2.47 to 2.78 Å, where Sr had 8 S at 2.97 to 3.41 Å (of which 3 S are now 4.02 to 4.47 Å away), and lies 1.2 Å off the site, and 2 S atoms have moved 0.9 Å towards the defect's site, and two S have formed a bond of 2.12 Å."]}, "run_times": {"this_property": ["Our DFT code, r²SCAN DFPT permittivity and Born charges with their ground state (18 atoms, 40 k-points, further k-points of its own for the field's response): 45 s on 16 vCPUs (AMD EPYC).", "Our DFT code, RPA@r²SCAN dielectric matrix at one q-point with its ground state (18 atoms, 3 k-points, 1,722 empty bands, 150 eV screening cutoff): 2.5 min on 16 vCPUs (Intel Xeon).", "Our DFT code, DD-RSH-CAM single point (18 atoms, 24 k-points): 78 s on 16 vCPUs (AMD EPYC).", "Our DFT code, r²SCAN single point (18 atoms, 24 k-points): 8 s on 4 vCPUs (AMD EPYC).", "Our DFT code, HSE06 single point (18 atoms, 24 k-points): 2.7 min on 16 vCPUs (Intel Xeon).", "Our DFT code, r²SCAN single point with band energies (18 atoms, 81 k-points, bands at 4 k-points): 87 s on 4 vCPUs (Intel Xeon).", "Our DFT code, r²SCAN DFPT Γ-point phonons, permittivity and Born charges with their ground state (18 atoms, 40 k-points, further k-points of its own for the field's response): 88 s on 16 vCPUs (AMD EPYC).", "pydefect, finite-size charge corrections, 25 runs: 2 to 4 s each on 4 vCPUs, summing to 70 s.", "Its runs, timed or not, include those on the perfect crystal, and the semilocal search for the defect's structures."]}}